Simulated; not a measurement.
{"formula": "Sc6IrAs2", "space_group": "P-62m", "property": "Bader charges", "method": {"name": "r²SCAN, with Bader's analysis of the density", "program": "our DFT code", "known_error": "In our tests on over 100 crystals, our DFT code's and VASP's mean charges of an element differed by 0.01 e in the median, and by about 0.3 e at most, in perchlorates, where our DFT code's match a calculation with all the electrons."}, "notes": ["A Bader charge is not an oxidation state: in a salt it's usually smaller, and in an alloy it also counts how the atoms share the space.", "Our own script averages the atoms' charges, and gives any maximum of the density on a bond between two like atoms of a non-metal or metalloid to those atoms.", "Electrons between the atoms, as in an electride, count as an atom's unless the density has a maximum there.", "The values leave out spin–orbit coupling.", "The remaining notes are on the crystal's structure and ground state.", "r²SCAN can give a metal moments that are too large, or that the real one lacks, and can choose the wrong order."], "values": {"mean_charges_e": {"Sc": 1.36, "Ir": -3.76, "As": -2.21}, "mean_basin_volumes_Å3": {"Sc": 13.0, "Ir": 39.2, "As": 32.6}}, "structure": {"cell": {"a": 7.368, "c": 3.877}, "sites": [["Sc", "3f", 0.4056, 0, 0], ["Sc", "3g", 0.7507, 0, 0.5], ["Ir", "1a", 0, 0, 0], ["As", "2d", "1/3", "2/3", 0.5]], "relaxed_in": "r²SCAN", "starting_structure": "a calculated one from the Alexandria database"}, "ground_state": {"method": "r²SCAN", "program": "our DFT code", "energy_above_hull_meV_per_atom": 33, "magnetic_order": "ferromagnetic"}, "run_times": {"this_property": ["Our DFT code, r²SCAN single point with Bader charges (9 atoms, 624 k-points, spin-polarised): 1.9 min on 4 vCPUs (AMD EPYC)."]}}